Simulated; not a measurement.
{"material": "amorphous SiO₂/largely crystalline HfO₂ with an oxide layer of 50% Ge and 50% Sr, at 3.6×10¹⁴ cations/cm²", "family": "thinner and thicker dipole layers between amorphous silica and largely crystalline hafnia", "design": {"dopant": "Sr", "codopant": "Ge", "share": 50, "cations": 4}, "added_cations_1e14_per_cm2": {"Ge": 1.81, "Sr": 1.81}, "method": "Learned potentials made this structure. NEP89 quenched the two films, and PET-MAD relaxed them, and then, with every mass set to 25 u, melted the middle of the stack at 5000 K, held it at 3200 K for 4.5 ps, cooled it to 1400 K in 9 ps and then to 100 K, and relaxed it. r²SCAN at 500 eV (PAW, Γ point, dipole correction) then relaxed it for up to 12 steps, towards 0.12 eV/Å. Atoms tagged 0 stayed where the potentials put them, and those tagged 2 moved as one body. The undoped stacks' and crystalline oxides' values were calculated beforehand in the DFT code, with the same PAW files. A threshold shift is the vacuum step of a blank, which is the same stack with a layer of HfO₂, less this stack's. The blank's layer has as many cations as this one. What HSE06 adds to the blank is taken from a blank with eight. No cell was tested for whether bonds still join the silica to the hafnia.", "check_against_measurements": "At this dose the method failed its check. With La, Al and Y, mean shifts from the blank were 0.165 V off, where predicting no shift gives 0.166, though the three came out in the measured order. From the stack with no layer, which wasn't the check's zero, they were 0.05 V off. The measured values were interpolated or scaled from other doses, and the other elements and quantities are unchecked at this one. No measured shift was compared for Ge. Measured with Sr alone, in other stacks: the most negative of five caps of unknown dose (Kirsch et al., Applied Physics Letters, 2008), whose shifts were 0.25 to 0.6 V in size (Sivasubramani et al., VLSI Symposium 2007).", "limits": "There is no silicon channel, gate metal or fixed charge, and the layer was put at the interface by hand. The potentials have no explicit long-range electrostatics. PET-MAD's energies favour large dipoles more than r²SCAN's do, so it probably exaggerates differences between layers. The slab's free faces can set its gap. The melt's height is fixed by an assumed volume for each oxide, which the added thickness mostly repeats.", "note": "This is one small glass. Its step scatters from glass to glass by 0.6 to 1.2 V, depending on the layer, so only the mean of many is a prediction. A state's shares are as the DFT code divides it among the atoms, and another division would give other shares.", "zero_of_the_shifts": "The blank only adds HfO₂ to HfO₂, which should shift nothing, yet its vacuum step lies 0.21 ± 0.05 V from that of the stack with no layer, for an unknown cause. So the zero of these shifts is unsure by about that much, and those from the blank were mostly more negative than the measured ones.", "threshold_shift_of_all_cells_V": {"mean": -0.44, "standard_error": 0.072, "cells": 128, "mean_from_the_stack_with_no_layer": -0.226}, "r2SCAN": {"vacuum_step_hafnia_less_silica_eV": -0.896, "slab_gap_eV": 3.855, "highest_filled_state_shares": {"Si": 0.0, "O": 0.95, "Hf": 0.04, "Sr": 0.0, "Ge": 0.01}, "lowest_empty_state_shares": {"Si": 0.02, "O": 0.55, "Hf": 0.38, "Sr": 0.04, "Ge": 0.02}, "threshold_shift_V": -0.911, "largest_force_left_eV_per_angstrom": 0.111, "dopants": {"Ge": {"effective_coordination_number": 3.96, "oxygen_bond_angstrom": 1.752, "share_of_its_oxygens_on_Si": 0.25, "share_of_its_oxygens_on_Hf": 0.75}, "Sr": {"effective_coordination_number": 4.85, "oxygen_bond_angstrom": 2.546, "share_of_its_oxygens_on_Si": 0.64, "share_of_its_oxygens_on_Hf": 0.45}}, "Si_O_Si_bridges": 45, "oxygens_on_one_Si": 6, "O_O_bonds": 0}, "structure_from_the_learned_potentials": {"cell_angstrom": [10.5, 10.5, 28.0], "elements": "Si O O Si O O Si O O O O O O O O O O O Si Si O Si O O O O Si Si O O Si O O Si Si O Si O Si Si O O O O Si Si O O O O O O O Si Si O O O Si Si Si O O Si O O O Si O O O Si O Hf Hf O Hf O O O Hf O O Hf O O O O O O Hf Hf Hf O O O O Hf O Hf Hf O O Hf Hf O O Hf O Hf Hf O Hf O Hf O Hf O O O O O Hf O O Hf O O O Hf O O O O O O O O O O O Hf O Hf O O Sr O Sr O Ge O O Ge", "tags": "1101100101110010011011110110010001000101000001111001001000110110100010101112221221122122211212112222111212211222211211112211221211212112212211121111111111", "positions_angstrom": [[4.127, 9.763, 11.633], [3.444, 6.78, 9.881], [6.627, 9.704, 5.555], [9.415, 1.555, 11.751], [7.668, 6.168, 12.544], [6.718, 4.893, 7.749], [4.509, 2.993, 8.462], [5.88, 2.944, 9.329], [7.6, 8.615, 7.847], [10.406, 0.303, 11.519], [5.371, 5.882, 11.38], [6.813, 9.7, 10.24], [5.556, 5.339, 5.412], [1.045, 4.351, 6.073], [4.137, 9.848, 10.031], [8.348, 3.036, 8.412], [1.243, 9.675, 5.686], [7.56, 4.686, 10.364], [2.755, 4.111, 12.341], [0.204, 8.68, 6.463], [4.182, 8.188, 12.005], [7.036, 10.446, 11.642], [2.71, 10.427, 12.111], [0.095, 6.75, 9.922], [4.457, 6.346, 7.532], [7.83, 1.362, 11.324], [3.967, 6.692, 11.402], [7.862, 9.688, 6.632], [9.864, 2.401, 6.376], [1.884, 3.828, 10.911], [4.021, 10.445, 8.572], [7.293, 3.114, 5.964], [2.915, 6.08, 5.439], [1.061, 2.756, 10.013], [3.371, 5.82, 8.594], [4.822, 3.277, 6.883], [7.117, 3.914, 8.993], [9.2, 8.942, 9.992], [1.555, 5.878, 6.328], [6.932, 6.017, 11.091], [3.652, 4.265, 9.012], [3.831, 10.454, 5.451], [1.917, 5.953, 7.91], [3.85, 1.557, 8.661], [6.113, 4.17, 6.41], [1.425, 10.488, 11.066], [7.227, 7.181, 10.038], [4.045, 3.278, 12.662], [5.469, 0.082, 12.226], [1.891, 1.73, 6.304], [5.171, 9.845, 7.59], [1.689, 1.277, 10.11], [8.015, 0.734, 7.121], [0.844, 2.901, 6.809], [9.14, 10.32, 13.821], [9.223, 9.119, 5.954], [2.683, 10.059, 7.736], [0.941, 3.118, 8.422], [0.146, 8.28, 9.566], [7.73, 8.601, 9.464], [2.395, 0.167, 6.25], [2.963, 5.768, 12.257], [8.155, 6.983, 15.196], [8.362, 2.306, 6.942], [1.347, 9.041, 10.398], [4.749, 7.971, 5.533], [0.517, 7.113, 6.071], [4.431, 6.442, 5.917], [7.962, 9.746, 12.788], [0.293, 8.938, 8.07], [10.089, 2.784, 10.889], [5.069, 9.499, 5.991], [0.515, 6.715, 13.846], [3.843, 4.024, 17.105], [8.577, 0.6, 17.068], [3.542, 9.134, 20.768], [4.66, 7.385, 21.057], [6.025, 0.382, 22.53], [10.058, 7.174, 18.895], [3.541, 5.639, 20.769], [4.657, 0.384, 21.055], [9.648, 4.203, 14.592], [2.728, 5.447, 15.898], [7.323, 9.128, 22.158], [3.542, 2.136, 20.767], [10.423, 5.546, 16.785], [8.793, 5.631, 20.769], [6.069, 2.128, 20.571], [8.467, 0.378, 22.58], [7.852, 5.155, 17.488], [8.94, 7.177, 17.013], [2.074, 9.132, 22.162], [0.85, 5.109, 14.935], [3.218, 3.886, 22.581], [10.119, 0.536, 18.889], [4.885, 4.095, 18.792], [8.467, 3.877, 22.579], [4.657, 3.887, 21.055], [8.472, 7.38, 22.586], [7.32, 2.127, 22.156], [3.746, 0.327, 17.158], [0.052, 9.489, 13.741], [9.222, 9.168, 17.618], [2.072, 2.134, 22.157], [1.032, 5.723, 18.48], [0.776, 3.885, 22.531], [8.794, 9.128, 20.768], [0.639, 9.03, 18.279], [0.307, 8.134, 16.268], [9.911, 7.38, 21.061], [9.907, 3.879, 21.056], [0.823, 9.123, 20.578], [7.322, 5.629, 22.158], [10.215, 3.938, 19.011], [5.917, 9.055, 18.489], [3.224, 7.387, 22.588], [0.618, 2.296, 18.453], [7.182, 7.567, 17.981], [9.854, 2.321, 16.908], [4.492, 0.178, 18.892], [6.07, 9.126, 20.574], [6.03, 7.38, 22.531], [4.02, 7.201, 15.759], [6.882, 4.466, 14.738], [6.026, 3.883, 22.529], [2.072, 5.635, 22.161], [4.104, 2.165, 16.325], [0.819, 2.128, 20.573], [7.408, 2.134, 16.079], [8.446, 3.779, 16.1], [6.07, 5.63, 20.573], [5.396, 6.933, 14.381], [0.82, 5.628, 20.575], [2.102, 3.798, 18.035], [9.323, 1.429, 13.387], [3.218, 0.386, 22.58], [8.792, 2.127, 20.765], [1.847, 0.186, 17.573], [0.78, 7.379, 22.536], [0.776, 0.384, 22.531], [6.926, 0.117, 17.926], [6.17, 5.76, 18.476], [4.886, 7.313, 19.002], [9.908, 0.379, 21.056], [8.572, 10.253, 15.292], [2.627, 8.301, 14.805], [5.706, 2.415, 14.104], [1.574, 4.005, 13.453], [10.222, 5.421, 11.738], [4.606, 9.015, 16.725], [0.89, 8.252, 14.643], [2.003, 7.433, 18.207], [5.04, 5.697, 16.795], [6.974, 6.14, 14.242]]}, "structure_after_r2SCAN": {"cell_angstrom": [10.5, 10.5, 28.0], "elements": "Si O O Si O O Si O O O O O O O O O O O Si Si O Si O O O O Si Si O O Si O O Si Si O Si O Si Si O O O O Si Si O O O O O O O Si Si O O O Si Si Si O O Si O O O Si O O O Si O Hf Hf O Hf O O O Hf O O Hf O O O O O O Hf Hf Hf O O O O Hf O Hf Hf O O Hf Hf O O Hf O Hf Hf O Hf O Hf O Hf O O O O O Hf O O Hf O O O Hf O O O O O O O O O O O Hf O Hf O O Sr O Sr O Ge O O Ge", "tags": "1101100101110010011011110110010001000101000001111001001000110110100010101112221221122122211212112222111212211222211211112211221211212112212211121111111111", "positions_angstrom": [[4.048, 9.768, 11.613], [3.374, 6.803, 9.863], [6.627, 9.704, 5.555], [9.322, 1.566, 11.696], [7.466, 6.203, 12.528], [6.718, 4.893, 7.749], [4.509, 2.993, 8.462], [5.879, 2.945, 9.328], [7.6, 8.615, 7.847], [10.348, 0.331, 11.541], [5.236, 5.826, 11.311], [6.729, 9.713, 10.179], [5.556, 5.339, 5.412], [1.045, 4.351, 6.073], [4.058, 9.822, 10.014], [8.348, 3.036, 8.412], [1.243, 9.675, 5.686], [7.519, 4.714, 10.36], [2.517, 4.205, 12.381], [0.204, 8.68, 6.463], [4.138, 8.196, 11.983], [6.926, 10.504, 11.559], [2.638, 10.423, 12.114], [0.034, 6.748, 9.882], [4.457, 6.346, 7.532], [7.766, 1.372, 11.181], [3.868, 6.704, 11.392], [7.862, 9.688, 6.632], [9.864, 2.401, 6.376], [1.804, 3.87, 10.888], [4.021, 10.445, 8.572], [7.293, 3.114, 5.964], [2.915, 6.08, 5.439], [1.011, 2.767, 10.012], [3.371, 5.82, 8.594], [4.822, 3.277, 6.883], [7.117, 3.914, 8.993], [9.139, 8.931, 9.993], [1.555, 5.878, 6.328], [6.798, 6.024, 11.059], [3.652, 4.265, 9.012], [3.831, 10.454, 5.451], [1.917, 5.953, 7.91], [3.85, 1.557, 8.661], [6.113, 4.17, 6.41], [1.355, 10.504, 11.073], [7.112, 7.194, 10.018], [3.733, 3.328, 12.841], [5.367, 0.141, 12.153], [1.891, 1.73, 6.304], [5.171, 9.845, 7.59], [1.646, 1.291, 10.123], [8.015, 0.734, 7.121], [0.844, 2.901, 6.809], [8.859, 10.446, 13.828], [9.223, 9.119, 5.954], [2.683, 10.059, 7.736], [0.941, 3.118, 8.422], [0.092, 8.282, 9.561], [7.668, 8.602, 9.462], [2.395, 0.167, 6.25], [2.831, 5.838, 12.263], [7.765, 7.074, 15.12], [8.362, 2.306, 6.942], [1.267, 9.051, 10.417], [4.749, 7.971, 5.533], [0.517, 7.113, 6.071], [4.431, 6.442, 5.917], [7.819, 9.796, 12.711], [0.293, 8.938, 8.07], [10.022, 2.783, 10.835], [5.069, 9.499, 5.991], [0.068, 6.798, 13.774], [3.319, 4.042, 17.042], [8.081, 0.668, 17.061], [2.92, 9.156, 20.693], [4.038, 7.408, 20.982], [5.403, 0.405, 22.454], [9.481, 7.192, 18.832], [2.919, 5.662, 20.693], [4.036, 0.407, 20.979], [9.272, 4.204, 14.528], [2.256, 5.505, 15.854], [6.701, 9.15, 22.082], [2.92, 2.159, 20.691], [9.895, 5.527, 16.722], [8.171, 5.654, 20.693], [5.447, 2.151, 20.495], [7.846, 0.401, 22.504], [7.359, 5.248, 17.443], [8.413, 7.209, 16.98], [1.453, 9.155, 22.086], [0.397, 5.199, 14.883], [2.596, 3.909, 22.505], [9.519, 0.596, 18.815], [4.302, 4.145, 18.736], [7.845, 3.899, 22.503], [4.035, 3.91, 20.979], [7.85, 7.403, 22.51], [6.698, 2.15, 22.08], [3.188, 0.32, 17.061], [-0.215, 9.659, 13.879], [8.726, 9.201, 17.481], [1.45, 2.157, 22.081], [0.481, 5.735, 18.445], [0.154, 3.907, 22.455], [8.172, 9.15, 20.693], [0.114, 9.041, 18.236], [-0.09, 8.087, 16.26], [9.29, 7.402, 20.985], [9.286, 3.902, 20.98], [0.201, 9.146, 20.502], [6.701, 5.652, 22.082], [9.633, 3.936, 18.928], [5.362, 9.08, 18.41], [2.602, 7.409, 22.512], [0.112, 2.326, 18.393], [6.627, 7.611, 17.898], [9.456, 2.338, 16.796], [3.911, 0.19, 18.797], [5.449, 9.149, 20.498], [5.408, 7.403, 22.456], [3.651, 7.192, 15.637], [6.575, 4.498, 14.68], [5.404, 3.906, 22.454], [1.45, 5.658, 22.085], [3.579, 2.169, 16.293], [0.197, 2.151, 20.497], [6.962, 2.282, 16.193], [8.099, 3.873, 16.11], [5.448, 5.652, 20.497], [5.059, 6.925, 14.291], [0.198, 5.651, 20.5], [1.559, 3.842, 17.969], [9.124, 1.512, 13.318], [2.596, 0.408, 22.504], [8.17, 2.15, 20.69], [1.306, 0.19, 17.542], [0.159, 7.402, 22.46], [0.155, 0.407, 22.455], [6.406, 0.107, 17.836], [5.636, 5.798, 18.413], [4.328, 7.325, 18.91], [9.286, 0.401, 20.98], [8.108, 10.464, 15.211], [2.236, 8.284, 14.723], [5.394, 2.407, 14.218], [1.215, 4.193, 13.357], [10.004, 5.404, 11.663], [4.103, 9.024, 16.635], [0.498, 8.277, 14.643], [1.442, 7.446, 18.296], [4.581, 5.666, 16.695], [6.653, 6.16, 14.166]]}, "run_times": ["melt and quench of 2 cells with the learned potential PET-MAD, 64 runs (154 atoms): 1,842 to 5,367 s each on 4 vCPUs (AMD EPYC, Intel Xeon).", "r²SCAN relaxation, 128 runs (154 atoms): 109 to 813 s each on 16 vCPUs (AMD EPYC, Intel Xeon).", "HSE06 single point, 4 runs (154 atoms): 447 to 645 s each on 16 vCPUs (AMD EPYC)."]}